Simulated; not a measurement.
{"formula": "AgH3C5O3S", "space_group": "P-1", "property": "lattice thermal conductivity", "of": {"temperature_K": 300}, "method": {"name": "the phonons' Boltzmann equation with three-phonon, four-phonon and isotope scattering, and wave-like tunnelling between branches, on forces from r²SCAN", "program": "The DFT code, and phono3py 4.13, with our own scripts for the force constants, the four-phonon rates and the isotopes' scattering", "known_error": "In our test of r²SCAN near 300 K on 7 crystals with such strongly damped phonons, it was typically a factor of 1.4 from the measured value, and mostly too low. None of those was a metal or a magnet, or held hydrogen. Our first tests had four-phonon rates from the quartic constants alone. With this record's method, on r²SCAN's or r²SCAN+rVV10's forces from the DFT code, 68 crystals' conductivities near 300 K lay a median of 12% above their measured values, and missed them by a factor of 1.3 on average. Most of those have no molecular ion."}, "notes": ["The conductivity is a mean over directions, for the perfect lattice as it is at 0 K, whether or not that survives to this temperature.", "The force constants were fitted to the forces in 142 randomly displaced supercells, with Born charges found by perturbation theory with r²SCAN.", "The strongest bonds set the cubic forces' share, which says little of a loosely held atom.", "The carriers' medians are weighted by the heat that each mode carries, and that of the free path needn't be the product of the other two. These medians follow whichever modes still carry the heat, so more scattering can raise them.", "The carriers' speed along a direction is only its part that way, and the figures that name no direction are of the mean.", "Branches are counted from the lowest at each wavevector.", "The phonons' mesh has 225 wavevectors, and a listed mode's share of the heat is that of all its equivalent wavevectors together. The modes nearest Γ also stand for the longer waves that the mesh misses, so their shares, and those of the lowest frequencies, depend on the mesh. The four-phonon rates are sampled at random, so the lifetime and share of a mode that is scattered mostly that way can be far off.", "Tunnelling between branches is in the conductivity, and is left out of the shares of the heat and of the medians.", "Hydrogen's zero-point motion is large, and its effect on the force constants is left out. In our test, r²SCAN gave LiH 1.5 times its measured conductivity, and NaH 3 times a pressed pellet's.", "Wavevectors q are in the reciprocal axes of the conventional cell.", "The remaining notes are on the crystal's structure and ground state.", "r²SCAN puts Cu's and Ag's filled d levels too high, so such a compound's gap is typically 0.6 to 1.1 eV too narrow, and can close."], "caution": "Some of these results are doubtful; see the notes after them.", "structure": {"cell": {"a": 5.16, "b": 7.613, "c": 7.702, "alpha": 94.37, "beta": 106.73, "gamma": 94}, "sites": [["Ag", "2i", 0.205, 0.2636, 0.4026], ["H", "2i", 0.3083, 0.4316, 0.9767], ["H", "2i", 0.4026, 0.7066, 0.763], ["H", "2i", 0.4575, -0.0069, 0.2986], ["C", "2i", 0.0156, 0.2096, 0.8893], ["C", "2i", 0.0781, 0.9619, 0.0782], ["C", "2i", 0.2453, 0.3016, 1.0053], ["C", "2i", 0.3219, 0.0576, 0.1932], ["C", "2i", 0.4027, 0.2258, 0.1576], ["O", "2i", -0.0045, 0.5224, 0.3002], ["O", "2i", 0.1302, 0.8173, 0.4638], ["O", "2i", 0.432, 0.6797, 0.3145], ["S", "2i", 0.1493, 0.6937, 0.3122]], "relaxed_in": "r²SCAN", "starting_structure": "a measured one from the Crystallography Open Database"}, "values": {"conductivity_W_per_m_K": 0.91, "conductivity_by_axis_W_per_m_K": {"a": 0.65, "b": 0.89, "c": 1.1}, "principal_conductivities_W_per_m_K": [0.53, 0.78, 1.4], "isotopically_pure_conductivity_W_per_m_K": 0.92, "conductivity_in_100_nm_grains_W_per_m_K": 0.77, "conductivity_by_axis_within_one_100_nm_grain_W_per_m_K": {"a": 0.53, "b": 0.78, "c": 0.96}, "frequency_below_which_heat_is_carried_in_100_nm_grains_cm-1": {"50%": 30, "90%": 113}, "percent_of_heat_by_the_lowest_three_branches_in_100_nm_grains": 80, "lattice_thermal_diffusivity_mm2_per_s": 0.52, "isochoric_heat_capacity_MJ_per_m3_K": 1.76, "heat_carriers": {"median_free_path_nm": 17, "median_speed_km_per_s": 1.7, "median_lifetime_ps": 8.8, "percent_of_heat_capacity_that_carries_half_the_heat": 0.63}, "heat_carriers_along_the_best_direction": {"median_speed_km_per_s": 1.4, "median_lifetime_ps": 8.8, "percent_of_heat_capacity_that_carries_half_the_heat": 0.39}, "heat_carriers_along_the_worst_direction": {"median_speed_km_per_s": 0.98, "median_lifetime_ps": 9.0, "percent_of_heat_capacity_that_carries_half_the_heat": 0.44}, "frequency_below_which_heat_is_carried_cm-1": {"50%": 29, "90%": 92}, "percent_of_heat_by_frequency_cm-1": {"0 to 50": 85, "50 to 100": 6, "100 to 150": 2, "150 to 200": 1, "200 to 250": 1, "250 to 300": 0, "300 to 350": 1, "over 350": 4}, "percent_of_heat_by_branch": {"1": 31, "2": 29, "3": 23, "4": 2, "5": 1, "6": 1, "7 to 78": 12}, "modes_that_carry_the_most_heat": [{"branch": 3, "at": "q = (1/9, 0, 0)", "equivalent_wavevectors": 2, "frequency_cm-1": 27, "speed_km_per_s": 3.8, "lifetime_ps": 16, "percent_of_heat": 6.3}, {"branch": 3, "at": "q = (1/9, 0, −1/5)", "equivalent_wavevectors": 2, "frequency_cm-1": 29, "speed_km_per_s": 3.1, "lifetime_ps": 11, "percent_of_heat": 3.5}, {"branch": 3, "at": "q = (0, 1/5, 0)", "equivalent_wavevectors": 2, "frequency_cm-1": 30, "speed_km_per_s": 3.2, "lifetime_ps": 8.9, "percent_of_heat": 3.3}, {"branch": 2, "at": "q = (0, 0, 1/5)", "equivalent_wavevectors": 2, "frequency_cm-1": 18, "speed_km_per_s": 2.1, "lifetime_ps": 23, "percent_of_heat": 3.3}, {"branch": 2, "at": "q = (1/9, 0, 0)", "equivalent_wavevectors": 2, "frequency_cm-1": 15, "speed_km_per_s": 2.0, "lifetime_ps": 31, "percent_of_heat": 3.2}, {"branch": 2, "at": "q = (0, 1/5, 0)", "equivalent_wavevectors": 2, "frequency_cm-1": 18, "speed_km_per_s": 2.1, "lifetime_ps": 18, "percent_of_heat": 2.8}, {"branch": 1, "at": "q = (0, 0, 1/5)", "equivalent_wavevectors": 2, "frequency_cm-1": 13, "speed_km_per_s": 1.8, "lifetime_ps": 22, "percent_of_heat": 2.5}, {"branch": 1, "at": "q = (1/9, 0, −1/5)", "equivalent_wavevectors": 2, "frequency_cm-1": 15, "speed_km_per_s": 1.6, "lifetime_ps": 27, "percent_of_heat": 2.4}], "heat_capacity_weighted_anharmonic_linewidth_percent_of_frequency": 4.1, "cubic_forces_at_classical_thermal_displacements_percent_of_harmonic": 13, "four_phonon_percent_of_heat_carrying_phonons_scattering": 20, "tunnelling_percent_of_conductivity": 21}, "ground_state": {"method": "r²SCAN", "program": "dft", "energy_above_hull_meV_per_atom": 251, "magnetic_order": "none"}, "notes_on_the_results": {"notes": ["The isotopes' scattering is by Tamura's formula, with each atom's density of modes from our own sum over 12,820 wavevectors, in place of phono3py's widths.", "The four-phonon rates are our own sum of the golden rule. Beside the quartic constants, their amplitude has the cubic ones in second order, which cancel much of the quartic term where stiff bonds swing.", "Resonances, which the three-phonon rates already count, are subtracted from the four-phonon ones, and a rate that then falls below zero is set to zero.", "The direction of the lowest principal value lies 42° from a.", "The mean conductivity may not be converged, since in the relaxation-time approximation it changes by 19% between a coarser mesh of phonons and this one.", "The value along a is rough, since in the relaxation-time approximation it changes by 23% between a coarser mesh of phonons and this one.", "The conductivity would be 21% higher without four-phonon scattering, and 1% lower in the relaxation-time approximation.", "Our own correction for the longest sound waves, which phono3py's mesh samples poorly, gives 16% of the conductivity.", "The grains' walls are taken to scatter every phonon. The conductivity in grains includes 0.19 W/(m K) of tunnelling, which was calculated again with the walls' scattering added to the modes' widths. The values by axis within one grain include tunnelling.", "Tunnelling isn't calculated again for the mean values without four-phonon scattering and with one isotope of each element, but is held at 0.19 W/(m K).", "By the fitted force constants, the lowest optical mode at Γ is 41 cm⁻¹, with 67% of its kinetic energy on Ag and 15% on O; and the lowest mode of the waves that double the cell, at q = (0, 1/2, 0), is 24 cm⁻¹, moving the atoms mostly along a, with 47% of its kinetic energy on Ag, 21% on O, 18% on C and 12% on S. Under 40 cm⁻¹ the fit can be off by tens of cm⁻¹, and can hide a weak instability. A mode can be low because its atoms are heavy, so these shares needn't show which atom is held most loosely.", "At 300 K its phonons are strongly damped. Heat then also shifts their frequencies, which is left out, and can change the value by a third or more.", "A separate calculation of its harmonic spectrum, by frozen waves, found no imaginary mode at its own wavevectors."]}, "run_times": {"this_property": ["Drawing of randomly displaced supercells: 6 s on 4 vCPUs (Intel Xeon).", "r²SCAN single point, 146 runs: from 4 s (78 atoms, 6 k-points) to 30 s (130 atoms, 6 k-points) on 16 vCPUs, summing to 31 min.", "r²SCAN DFPT permittivity and Born charges with their ground state (26 atoms, 60 k-points, further k-points of its own for the field's response): 28 s on 16 vCPUs (Intel Xeon).", "phono3py and our own script, phonon Boltzmann transport with three-phonon scattering and randomly sampled four-phonon processes, after a fit of force constants to given forces (26 atoms, 225 three-phonon q-points): 32 min on 16 vCPUs (AMD EPYC).", "Together these used 17 vCPU-hours."]}}